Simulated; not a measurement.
{"film": "amorphous Ga–Zn oxide (Ga:Zn = 5:1)", "defect": "one added O", "series": "Added O atoms in amorphous Ga–Zn oxide (Ga:Zn = 5:1), from site to site", "method": "Plane-wave PAW DFT in our DFT code, at the one k-point (¼, ¼, ¼) and at the film's own fixed lattice. r²SCAN found the structures, with the middle of a smooth cutoff at 330 eV in the searches and then at 540 eV. HSE06, DD-PBE0 and HISS are single points at those structures, at 510 eV. DD-PBE0 has 1/ε∞ = 0.309 of exact exchange, by the film's calculated ε∞, and HISS is a double range-separated hybrid. An even number of electrons was relaxed without spin, and then tested for a lower magnetic state in r²SCAN, but in the hybrids only at a peroxide's saddles with a narrow gap. \"HSE06, relaxed\" is no single point, but has each structure converged again in HSE06. At each charge DFT relaxed starting structures about the site. Where a first round of those gave a form of the wanted sort, with an even number of electrons, a learned potential proposed more. The lowest form of that sort was taken, which needn't be the lowest in the cell. Where hops were searched, it then settled, step by step, into any lower minimum that it reaches with its charge kept, either over less than 0.2 eV or, if that minimum is no hop away, by a way no higher than its lowest hop. The film wasn't annealed about it. At −2 the added O is an oxide ion like the rest, and is taken to be the one that is left over when all O are matched to the perfect film's sites by the least movement. At 0 two O are bonded, as a peroxide. The first starts lay within about 3.5 Å of the chosen O, and were followed wherever they relaxed to. The charge −1, which has one hole within 4.2 Å of the added O, was searched from their forms. A single hole counts as trapped if two atoms have at least 0.45 of its spin in r²SCAN, by Hirshfeld's moments. r²SCAN tends to spread a hole, and to distort the film too little about it. It may find none where a hybrid would, and the hybrids' single points may bind one too weakly. That, or a missed form, would make the correlation energy U too low. So a hole was also relaxed in HSE06 directly, with the metals pushed back from one O near the defect, and the spin set there. It began from r²SCAN's lowest minimum, or from the form with no hole, and r²SCAN's starts may include its result. In \"HSE06, relaxed\", levels and comparisons between sites take the lower of the two forms, unless that hole went over 4.2 Å away. Where it's over 0.1 eV the lower, those comparisons leave out the other methods' values that involve this charge, as a film's means always do. They leave out those values in every method where HSE06's hole didn't stay at the defect, and r²SCAN's lies over 0.2 eV above one that spread or went elsewhere. A formation energy has the Fermi level at the same method's conduction edge, counts O from ½O₂ at rest, and has Kumagai and Oba's correction for a charge's images. A level (q/q′) is the Fermi level at which those charges' lowest forms tie. Unless they say otherwise, levels are counted from the same method's conduction edge in the perfect cell, with its atoms at rest, so a positive one is in the band. The valence edge is that cell's highest filled level, and a level under it means that the holes would rather be in the band. Two charges' forms may lie at different places, and what is calculated from both then includes the energy of that move. The edges are from a 2×2×2 mesh through Γ. Electrons that spread over more than a quarter of the atoms are the band's, and give no value. Atoms' charges and spins, lengths and harmonic wavenumbers are r²SCAN's, the last with all but the defect's own atoms held. A free energy adds the ideal gases, those atoms' modes and an O₂'s spin states, less the chosen O's three modes for each O of the film that those atoms include or replace, and no other change in the film's vibrations or edges. To see whether the glass itself had relaxed, each of r²SCAN's forms was undone and relaxed, which can miss a gain. A form one hop away wasn't, and may include one. It's the end of a hop that was recorded, and others may end lower. In, Ga and Zn count as bonded to O, F or N within 2.65, 2.35 and 2.5 Å, and to Cl within 0.35 more. Two anions are bonded within 2.1 Å, or 2.3 with Cl. A metal's count of O leaves out an added O₂. Its bond to O is broken or made if it passes that length by 0.15 Å on both sides. Coordinates are in Å from the middle of the defect's anions, or from the O that has most of a lone hole, as are a form's distances to the chosen site and to other forms. The film's change leaves out any atom that is added or taken out, with its bonds.", "film's_making": "The film is modelled by 8 cubic, periodic and stoichiometric cells of 174 atoms, with no surface and no hydrogen of their own. A learned potential cooled each from a melt, at 10 K/ps from 1,900 to 700 K, at no pressure. r²SCAN relaxed the cells to zero pressure, though a cube keeps a shear stress of about 1 GPa, and aged them: it put a vacancy (neutral, and +2) or a proton at each O, or a hydride beside each metal atom, relaxed, undid that and relaxed again, and kept any form that was over 0.04 eV lower with no O–O or metal–metal bond. A wider search can still find lower ones. A sputtered or ALD film isn't made so, and its structure may differ.", "known_errors": "At 30 sites of ten such defects in three compositions, r²SCAN's search was repeated with up to twice the starts and other random shakes. Of their 55 forms, 51 kept their energy within 0.05 eV. The other four differed by 0.3 to 0.5 eV (20 to 35% of r²SCAN's mean gap), two each way, so a search can miss a lower form. In cells four times as large, relaxed again in r²SCAN at the lower cutoff and with no new search, 55 formation energies moved by 0.13 eV, and 39 levels by 0.12 (root mean squares; both about 9% of that gap). Those of charged added O, of two holes and of two trapped electrons moved by up to 0.5. At the same structures, 16 r²SCAN levels differed in VASP by 0.04 eV, and 47 formation energies by 0.08 (root mean squares; 3 and 6% of that gap). From each method's conduction edge, 27 two-electron levels of added O, and of N, F or Cl in an O's place, lay on average 0.60 eV higher in r²SCAN than in the RPA with G₀W₀'s edge, and 0.42 higher in HSE06 (20 and 14% of G₀W₀'s gap). DD-PBE0's and HISS's differed from the RPA's by 2 and 4% of it (root mean squares).", "lab_check": "No energy or level of this defect in an amorphous film was compared with a measurement, so those and their trends with composition are unchecked. We found no sound measured energy of a peroxide of In, Ga or Zn. In crystals, the enthalpies of making Li₂O₂, SrO₂ and BaO₂ from their metals' oxides and O₂ were compared with measured ones, at 298 K and with r²SCAN's harmonic modes. HSE06's were too high by 0.29 eV for each added O (a root mean square; 49% of their size), which misses our bar of 0.2 eV, DD-PBE0's by 49%, HISS's by 41% and r²SCAN's by 27%. HSE06's changes between metals were off by 17% of the measured changes, within our bar of 50%. HSE06's gap of amorphous InGaZnO₄ is 21% under measured ones, and DD-PBE0's and HISS's are 8 to 9% over.", "cell": {"atoms": "Ga60 Zn12 O102", "side_Å": 12.89, "film's_density_g/cm³": 5.2}, "site": "cell 2, site 108, an O that was chosen at random, apart from its cell's others", "cell's_gap_eV": {"r²SCAN": 2.14, "HSE06": 3.33, "DD-PBE0": 4.63, "HISS": 4.25, "HSE06, relaxed": 3.37}, "calculated_static_permittivity_in_the_correction": 11.0, "charges": [{"charge": "0", "starting_structures": "48", "it_is": "a peroxide ion", "bonds": ["O–O at 1.489 Å"], "its_anions": [{"atom": "O", "its_metals_(and_how_many_O_each_has)": "Ga at 2.00 Å (6 O), Zn at 2.32 Å (5 O)", "Bader_charge_e": -0.66}, {"atom": "O", "its_metals_(and_how_many_O_each_has)": "Ga at 1.89 Å (4 O), Ga at 1.93 Å (4 O)", "Bader_charge_e": -0.73}], "from_the_chosen_site_Å": 3.3, "film's_change": {"furthest_move": "O by 0.92 Å", "move_over_0.5_Å": "3 O", "bonds_broken": "2 Ga–O", "bonds_made": "2 Ga–O"}, "atoms_within_3.5_Å_xyz": "O -0.73 0.14 0.09; O 0.73 -0.14 -0.09; Ga 1.34 1.51 0.60; Ga 1.09 -0.25 -1.98; Ga -1.24 1.69 -1.07; O -0.53 0.45 -2.57; O -0.28 -2.62 -0.40; O 0.44 2.63 -0.49; Zn -2.05 -1.10 1.54; O 0.53 1.95 2.19; O -2.01 2.58 0.60; O -1.31 -0.22 3.10; O -3.07 -1.38 -0.08; Ga -2.00 -2.51 -1.08; O 3.09 1.28 0.79", "its_own_atoms'_wavenumbers_cm⁻¹": [857, 576, 478, 388, 272, 228], "formation_energy_eV": {"r²SCAN": 0.87, "HSE06": 1.09, "DD-PBE0": 1.11, "HISS": 1.1, "HSE06, relaxed": 1.07}, "to_add_for_a_free_energy_eV": {"against": "0.2 bar of O₂"}}, {"charge": "−1", "starting_structures": "14, of which 6 spread the hole over many atoms", "its_anions": [{"atom": "O", "its_metals_(and_how_many_O_each_has)": "Ga at 1.82 Å (5 O), Ga at 1.87 Å (4 O), Zn at 1.97 Å (4 O)", "Bader_charge_e": -1.29}], "atoms_with_at_least_0.1_of_the_hole's_spin": [{"atom": "O", "its_metals_(and_how_many_O_each_has)": "Ga at 1.87 Å (5 O), Ga at 2.12 Å (5 O), Ga at 2.23 Å (5 O)", "Bader_charge_e": -0.94, "spin": 0.62, "is_the_defect's_own_atom": false}, {"atom": "O", "its_metals_(and_how_many_O_each_has)": "Ga at 1.86 Å (4 O), Ga at 1.88 Å (5 O), Zn at 2.29 Å (5 O), Ga at 2.32 Å (5 O)", "Bader_charge_e": -1.16, "spin": 0.29, "from_the_first_Å": 2.23, "is_the_defect's_own_atom": false}], "from_the_chosen_site_Å": 6.29, "film's_change": {"furthest_move": "O by 1.03 Å", "move_over_0.5_Å": "4 O, 1 Zn and 3 Ga", "bonds_broken": "4 Ga–O and 4 Zn–O", "bonds_made": "5 Ga–O and 1 Zn–O"}, "atoms_within_3.5_Å_xyz": "O 0.00 0.00 0.00; Ga -1.27 1.27 -0.30; Ga 1.73 0.54 -0.45; Zn -0.06 -1.95 0.24; O 2.33 -0.60 0.92; O -2.21 -0.46 -1.35; O -0.52 2.32 1.20; O 0.96 -2.37 -1.35; O 1.69 0.66 -2.28; O -0.33 -0.14 2.94; Ga 1.52 -0.10 2.58; O 2.21 2.22 0.16; O -1.29 2.13 -1.96; O -3.01 1.54 0.27; O -1.77 -2.89 0.01; Ga -1.14 1.59 2.78; Zn 0.06 1.28 -3.24", "formation_energy_eV": {"r²SCAN": -0.56, "HSE06": -0.5, "DD-PBE0": -1.1, "HISS": -1.07, "HSE06, relaxed": -0.54}, "of_which_the_images'_correction_in_r²SCAN_eV": 0.07, "the_hole_as_it_relaxed_in_HSE06_directly,_with_that_method's_lengths_and_spins": {"its_anions": [{"atom": "O", "its_metals_(and_how_many_O_each_has)": "Ga at 1.81 Å (5 O), Ga at 1.86 Å (4 O), Zn at 1.98 Å (4 O)"}], "atoms_with_at_least_0.1_of_the_hole's_spin": [{"atom": "O", "its_metals_(and_how_many_O_each_has)": "Ga at 1.87 Å (5 O), Ga at 2.14 Å (5 O), Ga at 2.27 Å (5 O)", "spin": 0.67, "is_the_defect's_own_atom": false}, {"atom": "O", "its_metals_(and_how_many_O_each_has)": "Ga at 1.85 Å (4 O), Ga at 1.87 Å (5 O), Zn at 2.31 Å (5 O), Ga at 2.31 Å (5 O)", "spin": 0.27, "from_the_first_Å": 2.2, "is_the_defect's_own_atom": false}], "from_the_chosen_site_Å": 6.28, "from_the_other_charges'_forms_Å": {"0": 5.2, "−2": 0.3}, "film's_change": {"furthest_move": "O by 1.04 Å", "move_over_0.5_Å": "4 O, 1 Zn and 3 Ga", "bonds_broken": "4 Ga–O and 4 Zn–O", "bonds_made": "5 Ga–O and 1 Zn–O"}, "formation_energy_eV": {"HSE06, relaxed": -0.53}}}, {"charge": "−2", "starting_structures": "48", "it_is": "an oxide ion", "its_anions": [{"atom": "O", "its_metals_(and_how_many_O_each_has)": "Ga at 1.84 Å (5 O), Ga at 1.86 Å (4 O), Zn at 1.97 Å (4 O)", "Bader_charge_e": -1.31}], "from_the_chosen_site_Å": 6.11, "film's_change": {"furthest_move": "O by 1.11 Å", "move_over_0.5_Å": "5 O, 1 Zn and 3 Ga", "bonds_broken": "4 Ga–O and 2 Zn–O", "bonds_made": "5 Ga–O and 1 Zn–O"}, "atoms_within_3.5_Å_xyz": "O 0.00 0.00 0.00; Ga -1.39 1.12 -0.47; Ga 1.71 0.41 -0.63; Zn -0.67 -1.76 -0.56; O 2.27 -0.83 0.67; O -0.72 2.24 1.07; Ga 1.27 -0.36 2.25; O -2.15 -0.65 -1.36; O -0.54 -0.33 2.77; O 1.53 0.48 -2.45; O 2.12 2.10 -0.01; O 0.75 -2.49 -1.60; Ga -1.29 1.42 2.62; O -1.46 1.99 -2.13; Ga 1.13 2.70 1.48; O -3.12 1.39 0.12; O 1.54 1.41 2.76", "its_own_atoms'_wavenumbers_cm⁻¹": [678, 524, 349], "highest_filled_Kohn–Sham_level,_where_it's_over_the_valence_edge_and_lies_at_the_defect,_from_the_conduction_edge_eV": {"r²SCAN": -1.71, "HSE06": -2.95, "DD-PBE0": -4.27, "HISS": -3.93, "HSE06, relaxed": -2.98}, "formation_energy_eV": {"r²SCAN": -2.22, "HSE06": -2.56, "DD-PBE0": -3.71, "HISS": -3.58, "HSE06, relaxed": -2.6}, "of_which_the_images'_correction_in_r²SCAN_eV": 0.38, "to_add_for_a_free_energy_eV": {"against": "0.2 bar of O₂"}}], "between_the_charges'_forms_in_r²SCAN_Å": {"0 and −1": 5.2, "0 and −2": 5.2, "−1 and −2": 0.3}, "levels_from_the_conduction_edge_eV": {"(0/−2)": {"r²SCAN": -1.55, "HSE06": -1.82, "DD-PBE0": -2.41, "HISS": -2.34, "HSE06, relaxed": -1.84}, "(0/−1)": {"r²SCAN": -1.43, "HSE06": -1.59, "DD-PBE0": -2.21, "HISS": -2.17, "HSE06, relaxed": -1.61}, "(−1/−2)": {"r²SCAN": -1.66, "HSE06": -2.06, "DD-PBE0": -2.62, "HISS": -2.51, "HSE06, relaxed": -2.07}}, "those_levels_over_the_valence_edge_eV": {"(0/−2)": {"r²SCAN": 0.59, "HSE06": 1.5, "DD-PBE0": 2.22, "HISS": 1.91, "HSE06, relaxed": 1.53}, "(0/−1)": {"r²SCAN": 0.7, "HSE06": 1.74, "DD-PBE0": 2.42, "HISS": 2.09, "HSE06, relaxed": 1.76}, "(−1/−2)": {"r²SCAN": 0.47, "HSE06": 1.27, "DD-PBE0": 2.01, "HISS": 1.74, "HSE06, relaxed": 1.3}}, "correlation_energy_U,_the_second_electron's_level_less_the_first's_eV": {"r²SCAN": -0.23, "HSE06": -0.47, "DD-PBE0": -0.41, "HISS": -0.35, "HSE06, relaxed": -0.46}, "stablest_of_these_charges_at_the_conduction_edge,_before_any_hop": {"r²SCAN": "−2", "HSE06": "−2", "DD-PBE0": "−2", "HISS": "−2", "HSE06, relaxed": "−2"}, "those_methods_agree_on_it": true, "notes": ["At charge −2, this is the form into which it settled while its hops were searched, 0.12 eV under the first search's lowest in r²SCAN."], "note_on_the_runs": "A run of rough relaxations has up to four, with the time of all and the steps of the longest.", "run_times": ["rough r²SCAN relaxations of a search, in our DFT code, 52 runs (174 to 175 atoms): 88 to 2,544 s each on 4 vCPUs (AMD EPYC, AMD EPYC 9755, Intel Xeon).", "relaxations with a learned potential, and not DFT, 2 runs (175 atoms): 9 to 10 s each on one shared H100.", "r²SCAN relaxation and single point, in our DFT code, 11 runs (174 to 175 atoms): 159 to 842 s each on 8 vCPUs (AMD EPYC, AMD EPYC 9755, Intel Xeon).", "single points in HSE06, DD-PBE0, HISS, with the search for lower states, in our DFT code, 6 runs (175 atoms): 37 to 127 s each on one H100.", "HSE06 relaxation and single point, in our DFT code, 8 runs (175 atoms): 21 to 62 s each on one H100.", "r²SCAN force constants by finite differences, in our DFT code, 4 runs (174 to 175 atoms): 244 to 580 s each on 8 vCPUs (AMD EPYC, AMD EPYC 9755, Intel Xeon).", "the molecule O₂ in each method, in our DFT code (2 atoms): 44 s on one H200.", "single points in HSE06, DD-PBE0, HISS, with the search for lower states, in our DFT code (174 atoms): 733 s on 16 vCPUs (AMD EPYC).", "HSE06 relaxation and single point, in our DFT code (174 atoms): 529 s on 16 vCPUs (Intel Xeon).", "single points in r²SCAN, HSE06, DD-PBE0, HISS, with the search for lower states, in our DFT code (174 atoms): 7,914 s on 32 vCPUs (Intel Xeon).", "single points in HSE06, with the search for lower states, in our DFT code (174 atoms): 40 s on one H100."]}